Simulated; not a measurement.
{"formula": "HgCd3Cl8", "space_group": "R-3m", "property": "point defect", "of": {"defect": "O on Cl's site", "site": ["Cl", "18h", 0.1641, 0.8359, 0.5838]}, "method": {"name": "HSE06 supercell at one k-point, with the atoms held where r²SCAN+rVV10 left them after a search in PBEsol, and corrected for its size", "program": "VASP 6.6.1, with our DFT code for the band gap and the permittivities, and pydefect 0.10.1 for the correction"}, "notes": ["Charges from +3 to −1 were calculated, in a supercell of 48 atoms whose images lie 10.6 Å apart. There, at one mean-value k-point, away from Γ, VASP relaxed 16 defect structures with PBEsol, and then, with r²SCAN+rVV10, the best at each charge that the defect held. A relaxation stops, often at its first step in the second functional, once it is predicted to gain under 4 meV more in the first or 8 meV in the second, and that gain is counted. One that runs out of steps may have up to 50 meV left. The size correction (after Kumagai and Oba) uses a static permittivity of 4.0 to 8.5 by axis. Of two sites it is on the one that is lowest at a charge of −1, by 0.19 eV in PBEsol. Its other charges were started only there, and on another site its levels may differ.", "The remaining notes are on the crystal's structure and ground state.", "The gap of a halide in r²SCAN+rVV10 is typically 25 to 35% too narrow, by our tests."], "caution": "Some of these results are doubtful; see the notes after them.", "values": {"host_band_gap_eV": 3.78, "stable_charges": [2, 1, 0, -1], "transition_levels": [{"charges": "+2/+1", "above_valence_band_eV": 0.02, "below_conduction_band_eV": 3.76}, {"charges": "+1/0", "above_valence_band_eV": 1.43, "below_conduction_band_eV": 2.35}, {"charges": "0/-1", "above_valence_band_eV": 1.75, "below_conduction_band_eV": 2.03}]}, "structure": {"cell": {"a": 7.7, "c": 17.432}, "sites": [["Hg", "3a", 0, 0, 0], ["Cd", "9e", 0.5, 0, 0], ["Cl", "6c", 0, 0, 0.2511], ["Cl", "18h", 0.1641, 0.8359, 0.5838]], "relaxed_in": "r²SCAN+rVV10", "starting_structure": "a calculated one from the Alexandria database"}, "ground_state": {"method": "r²SCAN+rVV10", "program": "our DFT code", "energy_above_hull_meV_per_atom": 8, "magnetic_order": "none"}, "notes_on_the_results": {"notes": ["VASP then ran HSE06 on four of the defect's structures and on the perfect cell, with the atoms held. Those are the states that were stable in r²SCAN or might become so, and the hybrid hasn't tested any other charge. The valence-band top is the perfect cell's highest level, moved by r²SCAN's step from its k-point to the true top, and the gap of 3.8 eV is HSE06's by our DFT code. These values leave out spin–orbit coupling, which narrows the ground state's gap by 0.04 eV.", "As the Fermi level rises through the gap, the defect's charge goes from +2 to +1, then 0, then −1. (+2/+1) lies 0.02 eV above the valence-band top and 3.76 eV below the conduction-band bottom. (+1/0) lies 1.43 eV above the valence-band top and 2.35 eV below the conduction-band bottom. (0/−1) lies 1.75 eV above the valence-band top and 2.03 eV below the conduction-band bottom.", "Counting from the valence-band top, the study from r²SCAN+rVV10's energies, in the same gap, has (+2/+1) at 0.05 eV; (+1/0) at 1.16 eV; (0/−1) at 1.66 eV.", "At a charge of −1, it has 1 Hg at 2.10 Å and 2 Cd at 2.18 Å, where Cl had 2 Cd at 2.64 Å and 1 Hg at 2.68 Å, and lies 0.6 Å off the site. At a charge of 0, with one unpaired electron and 91% of the atoms' spin on one O, it has 1 Hg at 2.29 Å and 2 Cd at 2.31 Å, where Cl had 2 Cd at 2.64 Å and 1 Hg at 2.68 Å, and lies 0.7 Å off the site. At a charge of +1, it has 1 Cl at 1.72 Å and 2 Cd at 2.21 Å, where Cl had 2 Cd at 2.64 Å and 1 Hg at 2.68 Å (of which 1 Hg is now 3.79 Å away), and lies 2.5 Å off the site. At a charge of +2, with one unpaired electron and 91% of the atoms' spin on one O and one Cl, it has 1 Cl at 1.59 Å and 2 Cd at 2.42 Å, where Cl had 2 Cd at 2.64 Å and 1 Hg at 2.68 Å (of which 1 Hg is now 4.14 Å away), and lies 2.9 Å off the site, and one Cl atom has moved 0.9 Å away from the defect's site.", "At a charge of +1, HSE06 leaves a force of 1.1 eV/Å, net of any in the perfect cell, on an atom, so that state might gain up to some tenths of an eV by relaxing.", "That near the valence-band top, and at so high a charge, (+2/+1) may not lie in the gap at all, given the error of the correction for the cell's size.", "At a charge of +1 and +2 it has moved so far that it is really an interstitial beside a vacancy. Only the nearest neighbours are listed, so longer bonds may be left out.", "In the study in r²SCAN, the last hole at a charge of +2 is bound hardly more deeply, if at all, than one that traps itself in the perfect crystal, which gains 0.43 eV with its self-interaction avoided. So it may belong or pass to the host, and that charge may not be stable. HSE06 often makes so wide a gap too narrow, by a few tenths of an eV or, in the widest, by over 2 eV, so levels may lie further from one edge or both than is given, and one just inside the true gap may be missed."], "on_the_method": {"known_error": "Only two deep acceptors' levels were checked, which were 0.06 and 0.13 eV deeper than measured."}}, "run_times": {"this_property": ["Our DFT code, r²SCAN single point, 2 runs (12 atoms): 9 s (50 k-points) and 17 s (5×5×5 k-mesh) on 4 vCPUs (Intel Xeon).", "Our DFT code, r²SCAN single point with band energies, 3 runs (12 atoms): from 5 s (50 k-points, bands at 4 k-points) to 10 s (50 k-points, bands at 49 k-points) on 4 vCPUs, summing to 23 s.", "Our DFT code, HSE06 single point with band energies (12 atoms, 50 k-points, bands at 1 k-point): 35 s on 16 vCPUs (AMD EPYC).", "Our DFT code, r²SCAN DFPT Γ-point phonons, permittivity and Born charges with their ground state (12 atoms, 4×4×4 k-mesh, further k-points of its own for the field's response): 29 s on 16 vCPUs (AMD EPYC).", "pydefect, finite-size charge corrections, 19 runs: 2 to 3 s each on 4 vCPUs, summing to 47 s.", "Its runs, timed or not, include those on the perfect crystal, and the semilocal search for the defect's structures."]}}